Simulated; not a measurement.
{"formula": "Y6Fe2Ge", "space_group": "Immm", "property": "magnetic ground state among collinear orders", "method": {"name": "r²SCAN", "program": "dft", "known_error": "On metals of V to Ni other than oxides and halides in our tests, it told rightly whether a magnet has a net moment or is an antiferromagnet in 82 of 96, made strong magnets' net moments 14% too large on average, and gave moments to 13 of 22 that have no magnetic order. Its competing phases and elements may have used any of our builds. Put on one zero, their energies agreed within 0.13 meV per atom in nine of ten, but about one magnetic run in fifty ended in another state."}, "notes": ["The moments are spins alone, and a site's is that within a sphere whose radius is about 0.4 of its atom's shortest bond.", "A label such as Y1 counts that element's sites, in the structure's order.", "r²SCAN puts the magnetic metals Cr, Fe and Co too low in energy beside many of their compounds, so one that has been made can seem unstable, most of all where that element is among its competing phases.", "Plain r²SCAN's moments in the antiferromagnetic metals that we tested were about right where the measured ones are large, but 1 to 2 μB too high where those are about 2 μB or less. Plain r²SCAN also gives moments, small or large, to many metals that have no magnetic order."], "caution": "Some of these results are doubtful; see the notes after them.", "values": {"magnetic_order": "antiferromagnetic", "kind_of_order_is_decided_in_this_method": true, "net_moment_μB_per_formula_unit": 0.0, "site_moments_μB": {"Y1": [0.18, -0.18], "Y2": [0.23, -0.23], "Y3": [0.09, -0.09], "Fe1": [2.41, -2.41], "Fe2": [2.19, -2.19], "Ge2": [0.05, -0.05]}, "list_of_orders": [{"order": "the ground state's order (spins opposed in none of the Fe2–Fe2 pairs at 2.18 Å, none of the Fe1–Fe2 pairs at 4.03 Å and 2/3 at 6.14 Å)", "energy_meV_per_magnetic_atom": -10.5}, {"order": "spins opposed in none of the Fe2–Fe2 pairs at 2.18 Å, none of the Fe1–Fe2 pairs at 4.03 Å and 1/3 at 6.14 Å", "energy_meV_per_magnetic_atom": -2.9}, {"order": "parallel spins", "energy_meV_per_magnetic_atom": 0}, {"order": "spins opposed in all of the Fe2–Fe2 pairs at 2.18 Å, none of the Fe1–Fe2 pairs at 4.03 Å and 2/3 at 6.14 Å", "energy_meV_per_magnetic_atom": 123}]}, "structure": {"cell": {"a": 9.565, "b": 9.621, "c": 9.92}, "sites": [["Y", "8l", 0, 0.2984, 0.2385], ["Y", "8m", 0.2008, 0, 0.1818], ["Y", "8n", 0.2709, 0.32, 0], ["Fe", "4g", 0, 0.1201, 0], ["Fe", "4i", 0, 0, 0.3911], ["Ge", "2b", 0, 0.5, 0.5], ["Ge", "2d", 0.5, 0, 0.5]], "relaxed_in": "r²SCAN", "starting_structure": "a guess, made by putting other elements into a known structure and scaling its cell"}, "ground_state": {"method": "r²SCAN", "program": "dft", "energy_above_hull_meV_per_atom": 117}, "notes_on_the_results": {"notes": ["By their coarse meshes of k-points, the list's energies can be several meV off.", "Spins are parallel out to 4.05 Å, and opposed in all of the Fe1–Fe2 pairs at 6.12 Å and in none at 6.15 Å. The spins form alternating (100) layers, 4.8 Å apart.", "This is the lowest state found from 24 collinear starts. The list's distances and energies, per Fe, are from rougher runs with fewer k-points, on the structure relaxed from parallel spins. With the two compared states relaxed and with the full k-points, this state lies 13.5 meV per Fe below parallel spins. The list leaves out further states, from +47 up."]}}